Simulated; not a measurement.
{"formula": "Mn4SnO8", "space_group": "C2/m", "property": "band gap and magnetic moments under pressure", "method": {"name": "r²SCAN+U (U = 1.7 eV on Mn), from cells of slightly less and more volume with the shape and atoms relaxed, at 0 K", "program": "dft", "known_error": "In our tests of r²SCAN on nine mostly stiff crystals without moments, the gap's dE/d ln V was on average 1.0 eV from the measured one and its dE/dP 7 meV per GPa, though a soft crystal's error per GPa can be many times that, and those tests say nothing of a magnet's slopes."}, "notes": ["The slopes leave out spin–orbit coupling, which can change them.", "The remaining notes are on the crystal's structure and ground state.", "In our tests on oxides, the gap in r²SCAN with a U missed measured ones by 0.5 eV on average, and was about as often too wide as too narrow.", "r²SCAN+U can choose the wrong magnetic order, or give one to a crystal that really has none."], "caution": "Some of these results are doubtful; see the notes after them.", "structure": {"cell": {"a": 10.165, "b": 5.627, "c": 5.558, "beta": 91.45}, "sites": [["Mn", "4g", 0, 0.2591, 0], ["Mn", "4i", 0.283, 0, 0.443], ["Sn", "2c", 0, 0, 0.5], ["O", "4i", -0.0836, 0, 0.1664], ["O", "4i", 0.5901, 0, 0.84], ["O", "8j", 0.1425, 0.233, 0.3773]], "relaxed_in": "r²SCAN+U (U = 1.7 eV on Mn)", "starting_structure": "a calculated one from the Alexandria database"}, "values": {"gap_slope_with_pressure_meV_per_GPa": null, "gap_slope_with_log_volume_eV": null, "least_direct_gap_slope_with_log_volume_eV": null, "log_moment_slope_with_log_volume": 0.11, "hydrostatic_bulk_modulus_GPa": 56.7}, "ground_state": {"method": "r²SCAN+U", "program": "dft", "energy_above_hull_meV_per_atom": 92, "band_gap_eV": 1.63, "band_gap_with_spin_orbit_eV": 1.63, "magnetic_order": "antiferromagnetic"}, "notes_on_the_results": {"notes": ["With 2% less and more volume (steps of 0.02 in ln V), and the shape and atoms relaxed, in the same magnetic order, the pressure changes by +1.30 and −0.97 GPa, which is a bulk modulus of 56.7 GPa. Each 1% of volume changes a by 0.30%, b by 0.05% and c by 0.63%, and the angles too.", "The r²SCAN+U gap changes by −74 meV when squeezed and by +65 meV when stretched. Those make no single slope. The squeezed side alone gives a dE/d ln V of 3.71 eV and the stretched side 3.27, and neither counts as a result.", "The least direct gap changes by −74 meV when squeezed and by +65 meV when stretched. Those make no single slope. The squeezed side alone gives a dE/d ln V of 3.71 eV and the stretched side 3.27, and neither counts as a result.", "The integral of the spin density's size, which is 1.26 μB per atom, changes by −0.23% when squeezed and by +0.21% when stretched, so d ln m/d ln V is 0.11.", "The remaining notes are on the crystal's structure and ground state.", "The crystal's relaxation moved far from the starting structure.", "In its magnetic order, a distortion strains the crystal by up to 0.2%, which is averaged out in the structure that is given."]}, "run_times": {"this_property": ["r²SCAN+U relaxation in a fixed cell, 9 runs (13 atoms, 280 k-points, spin-polarised): from 27 s (1 step) to 3.1 min (5 steps) on 16 vCPUs, summing to 15 min.", "r²SCAN+U single point with band energies, 3 runs (13 atoms, 280 k-points, spin-polarised): from 34 s (bands at 107 k-points) to 61 s (bands at 118 k-points) on 16 vCPUs, summing to 2.4 min.", "Together these used 4.7 vCPU-hours."]}}